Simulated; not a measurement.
{"formula": "BaRe2O8·H2O", "space_group": "P-1", "property": "refractive index and optical absorption", "method": {"name": "r²SCAN by independent particles, moved to HSE06's gap, without excitons, local fields, phonons or spin–orbit coupling", "program": "dft", "known_error": "In our tests on 54 crystals with direct gaps over 1.2 eV, it missed the refractive index measured below the gap by 3% on average, while Abbe numbers were about a quarter too high, and absorption near the edge was often only half the measured."}, "notes": ["If p, d or f levels of Re form a band edge, spin–orbit coupling mixes them, which can brighten a weak or forbidden transition, though not one that parity forbids.", "The onsets share the error of HSE06's gap. In our tests on 35 oxides of early transition metals to which it gave over 4 eV, HSE06's gap was always wider than the measured one, mostly an edge of absorption, by 1.0 eV on average.", "Coordinates of k are in the reciprocal axes of the conventional cell.", "The remaining notes are on the crystal's structure and ground state.", "The gap in r²SCAN is typically 20 to 30% too narrow, by our tests."], "structure": {"cell": {"a": 7.324, "b": 7.461, "c": 15.476, "alpha": 90.22, "beta": 95.51, "gamma": 91.1}, "sites": [["Ba", "2i", 0.2234, 0.3026, 0.3633], ["Ba", "2i", 0.2273, 0.6716, 0.8625], ["Re", "2i", 0.2322, 0.7925, 0.4945], ["Re", "2i", 0.2372, 0.1924, 0.9863], ["Re", "2i", 0.273, 0.6329, 0.1457], ["Re", "2i", 0.3179, 0.3465, 0.6499], ["O", "2i", 0.0116, 0.915, 0.7549], ["O", "2i", 0.0795, 0.861, 0.5659], ["O", "2i", 0.0802, 0.162, 0.0617], ["O", "2i", 0.1255, 0.6296, 0.4269], ["O", "2i", 0.1413, 0.3212, 0.9014], ["O", "2i", 0.1518, 0.4743, 0.201], ["O", "2i", 0.1973, 0.5161, 0.6948], ["O", "2i", 0.2059, 0.6144, 0.0364], ["O", "2i", 0.248, 0.3231, 0.5413], ["O", "2i", 0.2392, 0.8498, 0.1803], ["O", "2i", 0.2796, 0.1427, 0.6994], ["O", "2i", 0.2986, -0.0107, 0.9453], ["O", "2i", 0.3013, 0.9706, 0.4335], ["O", "2i", 0.42, 0.7036, 0.5547], ["O", "2i", 0.4309, 0.2966, 0.0373], ["O", "2i", 0.4492, 0.6058, 0.3396], ["O", "2i", 0.4954, 0.4085, 0.8389], ["O", "2i", 0.4842, 0.1434, 0.2437], ["H", "2i", 0.0589, 0.0067, 0.2108], ["H", "2i", 0.0909, 0.9967, 0.7255], ["H", "2i", 0.4043, 0.0629, 0.207], ["H", "2i", 0.4375, 0.9409, 0.723]], "relaxed_in": "r²SCAN", "starting_structure": "a measured one from the Crystallography Open Database"}, "values": {"refractive_index_at_long_wavelengths": 1.86, "electronic_permittivity": 3.44, "refractive_index_at_589_nm": 1.89, "birefringence_at_long_wavelengths": 0.009, "birefringence_at_589_nm": 0.01, "abbe_number": 32, "onset_of_direct_absorption_at_1_per_μm_eV": 5.66, "onset_above_band_gap_eV": 0.05, "onset_of_direct_absorption_at_10_per_μm_eV": 5.79, "direct_absorption_at_589_nm_per_μm": 0, "efficiency_of_an_ideal_solar_cell_0.5_μm_thick_by_direct_absorption_percent": 0.0}, "ground_state": {"method": "r²SCAN", "program": "dft", "energy_above_hull_meV_per_atom": 0, "magnetic_order": "none"}, "notes_on_the_results": {"notes": ["Every transition is moved up by 1.08 eV, which makes the least direct gap 5.66 eV, as in HSE06. The band gap in HSE06 is 5.61 eV, and without phonons nothing is absorbed between the two.", "The transition across r²SCAN's least direct gap, at the zone-boundary point k = (0.5, 0, 0), is weak: its Kane energy 2|p|²/m is 0.10 eV, as a mean over polarisations. That is summed over the 3 transitions within about 0.03 eV of the lowest. The first transition at that point whose mean Kane energy is 1 eV or more lies 0.16 eV higher.", "The polarisations' onsets lie close together: their spread, from where one reaches 1 per μm to where all do, is 0.04 eV.", "Up to 13 eV, the mean ε₂, smoothed by 0.1 eV, has peaks of 9.2 at 6.3 eV, 4.2 at 8.4 eV, 5.8 at 10.4 eV and 3.8 at 11.7 eV."]}, "run_times": {"this_property": ["HSE06 single point with band energies (56 atoms, 9 k-points, bands at 9 k-points): 59 s on 32 vCPUs (AMD EPYC).", "r²SCAN single point with independent-particle optics (56 atoms, 24 k-points, 12-point k-mesh for the optics, 427 bands, k·p interpolation between the k-points): 96 s on 16 vCPUs (AMD EPYC).", "r²SCAN single point with independent-particle optics (56 atoms, 24 k-points, 1 k-point for the optics, 169 empty bands): 55 s on 16 vCPUs (AMD EPYC).", "Together these used 72 vCPU-minutes."]}}